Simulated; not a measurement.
{"material": "amorphous SiO₂/largely crystalline HfO₂ with an oxide layer of 50% Ag and 50% Sn", "family": "dipole layers between amorphous silica and largely crystalline hafnia", "design": {"dopant": "Ag", "codopant": "Sn", "share": 50}, "added_cations_1e14_per_cm2": {"Ag": 3.63, "Sn": 3.63}, "method": "Learned potentials made this structure. NEP89 quenched the two films, and PET-MAD relaxed them, and then, with every mass set to 25 u, melted the middle of the stack at 5000 K, held it at 3200 K for 4.5 ps, cooled it to 1400 K in 9 ps and then to 100 K, and relaxed it. r²SCAN at 500 eV (PAW, Γ point, dipole correction) then relaxed it for up to 12 steps, towards 0.12 eV/Å. Atoms tagged 0 stayed where the potentials put them, and those tagged 2 moved as one body. The undoped stacks' and crystalline oxides' values were calculated beforehand in the DFT code, with the same PAW files. A threshold shift is the vacuum step of a blank, which is the same stack with a layer of HfO₂, less this stack's.", "check_against_measurements": "This method missed its check: for six elements, differences between mean shifts were 0.32 V off, where 0.25 was allowed and predicting no change gives 0.44. That supports a large change's direction, and not its size. The other quantities are unchecked. No measured shift was compared for Ag. No measured shift was compared for Sn.", "limits": "There is no silicon channel, gate metal or fixed charge, and the layer was put at the interface by hand. The potentials have no explicit long-range electrostatics. PET-MAD's energies favour large dipoles more than r²SCAN's do, so it probably exaggerates differences between layers. The slab's free faces can set its gap. The melt's height is fixed by an assumed volume for each oxide, which the added thickness mostly repeats.", "note": "This is one small glass. Its step scatters from glass to glass by 0.6 to 1.2 V, depending on the layer, so only the mean of many is a prediction. A state's shares are as the DFT code divides it among the atoms, and another division would give other shares.", "zero_of_the_shifts": "The blank only adds HfO₂ to HfO₂, which should shift nothing, yet its vacuum step lies 0.26 ± 0.05 V from that of the stack with no layer, for an unknown cause. So the zero of these shifts is unsure by about that much, and those from the blank were mostly more negative than the measured ones.", "threshold_shift_of_all_cells_V": {"mean": -0.548, "standard_error": 0.089, "cells": 108, "mean_from_the_stack_with_no_layer": -0.274}, "r2SCAN": {"vacuum_step_hafnia_less_silica_eV": -0.57, "slab_gap_eV": 2.07, "highest_filled_state_shares": {"O": 0.53, "Si": 0.0, "Hf": 0.03, "Sn": 0.01, "Ag": 0.43}, "lowest_empty_state_shares": {"O": 0.5, "Si": 0.02, "Hf": 0.05, "Sn": 0.32, "Ag": 0.1}, "threshold_shift_V": -1.26, "largest_force_left_eV_per_angstrom": 0.098, "dopants": {"Ag": {"effective_coordination_number": 4.34, "oxygen_bond_angstrom": 2.402, "share_of_its_oxygens_on_Si": 0.4, "share_of_its_oxygens_on_Hf": 0.6}, "Sn": {"effective_coordination_number": 4.85, "oxygen_bond_angstrom": 2.028, "share_of_its_oxygens_on_Si": 0.35, "share_of_its_oxygens_on_Hf": 0.7}}, "Si_O_Si_bridges": 44, "oxygens_on_one_Si": 8, "O_O_bonds": 0}, "structure_from_the_learned_potentials": {"cell_angstrom": [10.5, 10.5, 29.0], "elements": "O O Si O O Si O O O O Si Si O Si O O Si Si Si O Si O O O Si Si O O O O Si Si O O O O Si O O O O O Si O Si Si O Si O O O O Si O O O O O O O O Si O Si Si Si O O Si O O O O O Hf O O O O O O Hf Hf Hf Hf O Hf Hf O O O O O O O Hf O Hf O O O O O O Hf O Hf Hf O O Hf O Hf O O O O O Hf Hf Hf O O Hf O O O Hf O O O Hf Hf O O Hf O O O O Hf Hf O O Sn O O Ag Ag O Sn O O Ag O Ag O Sn Sn O O O", "tags": "100111001101111001110010100101000110100000010100001100010110011111110101211221212111122111112222212112211222112221221111111122221112212212112222111111111111111111", "positions_angstrom": [[10.315, 0.214, 10.58], [4.109, 6.675, 7.416], [1.584, 4.051, 7.939], [8.794, 3.286, 12.099], [7.82, 5.468, 10.749], [1.448, 5.277, 10.641], [2.352, 7.379, 5.663], [8.678, 5.124, 7.556], [4.783, 2.087, 10.09], [8.784, 3.358, 9.63], [1.629, 8.667, 6.383], [9.399, 9.34, 10.71], [1.559, 0.615, 12.528], [1.272, 8.141, 9.567], [5.368, 2.942, 15.464], [1.655, 8.47, 8.009], [7.398, 9.168, 8.472], [5.258, 7.237, 12.697], [7.957, 2.475, 13.229], [3.998, 3.279, 12.799], [3.836, 0.393, 6.241], [2.869, 3.189, 7.471], [6.532, 7.574, 13.674], [0.127, 3.354, 7.775], [3.346, 4.767, 13.156], [7.943, 5.652, 6.192], [7.91, 9.407, 5.372], [9.029, 8.928, 12.19], [6.96, 10.434, 7.552], [1.81, 6.686, 9.964], [5.672, 6.67, 7.836], [6.789, 10.482, 5.931], [5.194, 10.15, 5.691], [2.326, 1.12, 9.979], [6.537, 10.02, 11.767], [5.534, 3.272, 6.597], [1.405, 0.203, 10.979], [0.074, 8.82, 5.895], [6.182, 8.06, 8.531], [6.534, 6.389, 6.504], [7.602, 4.289, 5.32], [2.514, 9.981, 5.989], [3.943, 3.288, 6.242], [4.489, 10.014, 10.116], [9.007, 8.393, 6.098], [4.941, 9.969, 11.683], [3.984, 0.674, 7.846], [2.973, 6.073, 6.41], [8.116, 2.613, 7.223], [3.692, 1.853, 5.487], [10.178, 8.177, 9.88], [1.818, 4.173, 9.536], [9.042, 3.619, 8.07], [3.614, 4.779, 5.588], [7.008, 1.477, 5.287], [5.655, 6.762, 11.174], [8.846, 6.849, 5.545], [2.301, 5.082, 11.973], [10.373, 5.113, 10.993], [8.65, 8.45, 7.696], [5.913, 5.393, 8.804], [3.859, 0.866, 9.457], [4.39, 0.919, 12.287], [8.964, 4.361, 10.93], [5.05, 2.683, 11.634], [6.222, 5.442, 10.434], [8.056, 9.712, 9.816], [5.601, 4.134, 11.082], [7.038, 2.917, 6.057], [6.379, 2.334, 12.666], [1.665, 5.462, 7.161], [4.417, 8.631, 12.452], [0.353, 5.989, 23.707], [0.667, 7.942, 18.31], [2.566, 4.252, 19.614], [7.993, 7.73, 21.698], [5.272, 0.735, 21.893], [8.577, 7.366, 17.624], [8.037, 2.478, 23.652], [4.097, 9.276, 20.035], [0.347, 2.489, 23.712], [7.318, 7.376, 15.814], [2.419, 7.643, 19.622], [1.661, 8.094, 16.397], [4.828, 1.43, 14.29], [0.346, 9.491, 23.713], [6.745, 4.229, 23.28], [7.911, 7.868, 19.548], [3.209, 8.133, 17.738], [1.31, 5.89, 19.427], [5.748, 8.245, 16.458], [6.749, 3.162, 18.248], [7.993, 4.227, 21.695], [8.037, 9.475, 23.658], [5.272, 4.234, 21.89], [1.495, 7.74, 23.284], [0.022, 0.737, 21.896], [3.19, 0.616, 19.562], [2.743, 7.746, 21.697], [3.767, 2.528, 20.01], [2.271, 3.838, 17.598], [7.993, 0.726, 21.7], [5.272, 7.738, 21.892], [1.662, 9.579, 19.931], [0.308, 2.506, 18.065], [0.02, 7.739, 21.897], [4.157, 2.485, 22.179], [6.743, 7.73, 23.283], [6.058, 7.316, 19.164], [1.988, 8.756, 14.596], [1.493, 0.739, 23.287], [8.042, 5.974, 23.653], [9.408, 2.484, 22.181], [9.364, 1.182, 18.619], [5.596, 2.483, 23.707], [2.788, 9.491, 23.657], [3.106, 0.971, 15.137], [0.893, 3.146, 19.789], [0.17, 9.925, 18.689], [7.254, 1.163, 18.34], [10.106, 6.111, 18.252], [1.647, 0.965, 18.307], [0.513, 9.763, 16.601], [5.221, 8.89, 18.219], [2.744, 4.237, 21.694], [2.794, 5.99, 23.648], [2.791, 2.492, 23.656], [9.41, 5.983, 22.181], [7.68, 1.434, 16.511], [0.607, 2.43, 15.898], [3.765, 5.967, 20.01], [9.406, 9.486, 22.184], [6.742, 0.73, 23.284], [7.1, 9.658, 18.663], [5.6, 5.983, 23.704], [4.16, 5.986, 22.175], [9.09, 6.192, 19.954], [0.022, 4.234, 21.896], [9.332, 9.293, 20.038], [4.893, 0.518, 18.291], [1.498, 4.237, 23.282], [4.156, 9.487, 22.183], [5.595, 9.482, 23.71], [2.743, 0.744, 21.701], [1.482, 0.155, 14.453], [8.132, 3.37, 14.535], [6.035, 10.488, 14.471], [3.976, 2.352, 17.172], [9.546, 0.638, 15.401], [4.378, 6.01, 13.319], [7.103, 3.488, 16.228], [8.47, 8.833, 15.048], [9.987, 4.284, 17.427], [7.465, 1.4, 10.308], [1.911, 9.189, 10.627], [5.941, 5.03, 19.157], [2.573, 4.586, 14.542], [7.557, 9.578, 13.443], [1.245, 4.313, 15.919], [7.145, 5.442, 16.179], [0.845, 6.248, 16.281], [8.519, 0.966, 13.404]]}, "structure_after_r2SCAN": {"cell_angstrom": [10.5, 10.5, 29.0], "elements": "O O Si O O Si O O O O Si Si O Si O O Si Si Si O Si O O O Si Si O O O O Si Si O O O O Si O O O O O Si O Si Si O Si O O O O Si O O O O O O O O Si O Si Si Si O O Si O O O O O Hf O O O O O O Hf Hf Hf Hf O Hf Hf O O O O O O O Hf O Hf O O O O O O Hf O Hf Hf O O Hf O Hf O O O O O Hf Hf Hf O O Hf O O O Hf O O O Hf Hf O O Hf O O O O Hf Hf O O Sn O O Ag Ag O Sn O O Ag O Ag O Sn Sn O O O", "tags": "100111001101111001110010100101000110100000010100001100010110011111110101211221212111122111112222212112211222112221221111111122221112212212112222111111111111111111", "positions_angstrom": [[10.259, 0.249, 10.619], [4.109, 6.675, 7.416], [1.584, 4.051, 7.939], [8.737, 3.305, 12.114], [7.749, 5.465, 10.789], [1.389, 5.302, 10.625], [2.352, 7.379, 5.663], [8.678, 5.124, 7.556], [4.774, 1.993, 10.062], [8.737, 3.37, 9.623], [1.629, 8.667, 6.383], [9.376, 9.362, 10.689], [1.405, 0.751, 12.603], [1.256, 8.19, 9.583], [5.185, 2.946, 15.281], [1.655, 8.47, 8.009], [7.398, 9.168, 8.472], [5.103, 7.15, 12.64], [7.887, 2.383, 13.151], [3.902, 3.198, 12.69], [3.836, 0.393, 6.241], [2.869, 3.189, 7.471], [6.399, 7.474, 13.57], [0.127, 3.354, 7.775], [3.249, 4.662, 13.115], [7.943, 5.652, 6.192], [7.91, 9.407, 5.372], [8.967, 8.841, 12.122], [6.96, 10.434, 7.552], [1.774, 6.728, 9.998], [5.672, 6.67, 7.836], [6.789, 10.482, 5.931], [5.194, 10.15, 5.691], [2.279, 1.128, 10.014], [6.394, 9.826, 11.663], [5.534, 3.272, 6.597], [1.337, 0.261, 11.068], [0.074, 8.82, 5.895], [6.182, 8.06, 8.531], [6.534, 6.389, 6.504], [7.602, 4.289, 5.32], [2.514, 9.981, 5.989], [3.943, 3.288, 6.242], [4.353, 9.918, 10.07], [9.007, 8.393, 6.098], [4.799, 9.844, 11.64], [3.984, 0.674, 7.846], [2.973, 6.073, 6.41], [8.116, 2.613, 7.223], [3.692, 1.853, 5.487], [10.158, 8.23, 9.825], [1.811, 4.208, 9.528], [9.042, 3.619, 8.07], [3.614, 4.779, 5.588], [7.008, 1.477, 5.287], [5.5, 6.697, 11.121], [8.846, 6.849, 5.545], [2.188, 5.055, 11.977], [10.308, 5.128, 10.94], [8.65, 8.45, 7.696], [5.913, 5.393, 8.804], [3.787, 0.809, 9.455], [4.285, 0.796, 12.251], [8.905, 4.361, 10.93], [5.006, 2.642, 11.579], [6.166, 5.41, 10.424], [8.044, 9.762, 9.795], [5.551, 4.078, 11.02], [7.038, 2.917, 6.057], [6.313, 2.255, 12.574], [1.665, 5.462, 7.161], [4.239, 8.522, 12.416], [0.014, 5.937, 23.491], [0.353, 7.915, 18.028], [2.243, 4.226, 19.414], [7.654, 7.678, 21.482], [4.934, 0.683, 21.677], [8.316, 7.318, 17.427], [7.699, 2.426, 23.436], [3.785, 9.208, 19.816], [0.009, 2.437, 23.496], [7.068, 7.301, 15.656], [2.124, 7.61, 19.391], [1.392, 8.085, 16.158], [4.729, 1.313, 14.218], [0.007, 9.44, 23.497], [6.407, 4.178, 23.064], [7.63, 7.796, 19.346], [2.924, 8.129, 17.515], [1.016, 5.868, 19.155], [5.472, 8.134, 16.288], [6.531, 3.157, 18.146], [7.654, 4.176, 21.478], [7.699, 9.423, 23.442], [4.934, 4.183, 21.674], [1.156, 7.688, 23.068], [-0.316, 0.685, 21.68], [2.905, 0.568, 19.371], [2.404, 7.694, 21.481], [3.42, 2.49, 19.809], [1.973, 3.748, 17.402], [7.654, 0.675, 21.484], [4.934, 7.686, 21.676], [1.361, 9.524, 19.714], [0.022, 2.444, 17.876], [-0.318, 7.688, 21.681], [3.818, 2.434, 21.963], [6.405, 7.678, 23.067], [5.756, 7.282, 19.002], [1.696, 8.965, 14.478], [1.154, 0.688, 23.071], [7.704, 5.922, 23.437], [9.07, 2.432, 21.965], [9.082, 1.153, 18.454], [5.258, 2.431, 23.491], [2.45, 9.439, 23.441], [3.082, 0.883, 15.183], [0.496, 3.186, 19.551], [-0.134, 9.891, 18.502], [6.906, 1.11, 18.299], [9.83, 6.056, 17.986], [1.357, 0.962, 18.163], [0.308, 9.853, 16.424], [4.962, 8.842, 18.034], [2.405, 4.186, 21.478], [2.455, 5.938, 23.432], [2.452, 2.441, 23.44], [9.072, 5.932, 21.965], [7.255, 1.345, 16.462], [0.514, 2.235, 15.566], [3.443, 5.917, 19.785], [9.068, 9.435, 21.968], [6.403, 0.678, 23.068], [6.84, 9.583, 18.46], [5.261, 5.932, 23.488], [3.822, 5.935, 21.959], [8.829, 6.119, 19.704], [-0.316, 4.183, 21.68], [9.035, 9.23, 19.83], [4.681, 0.512, 18.201], [1.159, 4.185, 23.066], [3.817, 9.435, 21.966], [5.257, 9.431, 23.494], [2.405, 0.692, 21.484], [1.278, 0.418, 14.592], [8.046, 3.162, 14.533], [5.976, 10.401, 14.363], [3.81, 2.422, 17.041], [9.084, 0.464, 15.408], [4.278, 5.902, 13.294], [6.888, 3.421, 16.126], [8.323, 8.702, 14.931], [9.776, 4.199, 17.033], [7.317, 1.412, 10.158], [1.83, 9.234, 10.693], [5.651, 4.997, 18.988], [2.488, 4.41, 14.497], [7.469, 9.485, 13.309], [0.998, 4.232, 15.709], [6.984, 5.364, 16.002], [0.637, 6.195, 16.018], [8.44, 0.871, 13.213]]}, "run_times": ["melt and quench of 2 cells with the learned potential PET-MAD, 64 runs (162 atoms): 2,588 to 4,811 s each on 4 vCPUs (AMD EPYC, Intel Xeon).", "r²SCAN relaxation, 127 runs (162 atoms): 123 to 1,212 s each on 16 vCPUs (AMD EPYC, Intel Xeon).", "HSE06 single point, 3 runs (162 atoms): 427 to 565 s each on 16 vCPUs (AMD EPYC)."]}